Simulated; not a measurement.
{"formula": "CuGaTeS", "space_group": "Cc", "property": "spin–orbit splittings at the band edges", "method": {"name": "r²SCAN with spin–orbit coupling", "program": "dft", "known_error": "In our tests on 11 semiconductors with no atom heavier than tellurium, r²SCAN's split-off energies were typically 5% under the measured ones (in Carrier and Wei, arXiv:cond-mat/0403409), while its gaps are usually too narrow, and its spin splittings have had only one test against measurement (Sakano et al., arXiv:1205.3005)."}, "notes": ["The bands, and so the gap, were made self-consistent with spin–orbit coupling, with no atom moved.", "Coordinates of k are in the reciprocal axes of the conventional cell.", "The remaining notes are on the crystal's structure and ground state.", "r²SCAN puts Cu's and Ag's filled d levels too high, so such a compound's gap is typically 0.6 to 1.1 eV too narrow, and can close."], "caution": "Some of these results are doubtful; see the notes after them.", "structure": {"cell": {"a": 8.021, "b": 8.024, "c": 6.854, "beta": 124.91}, "sites": [["Cu", "4a", 0, 0.1517, 0], ["Ga", "4a", 0.0434, 0.3916, 0.4997], ["Te", "4a", 0.1457, 0.1189, 0.7502], ["S", "4a", 0.1525, 0.3752, 0.2495]], "relaxed_in": "r²SCAN", "starting_structure": "a calculated one from the Open Quantum Materials Database"}, "values": {"r²SCAN_gap_without_the_coupling_eV": 0.92, "r²SCAN_gap_with_the_coupling_eV": 0.88, "valence_top_at": "near k = (0, 0, 0.01)", "conduction_bottom_at": "near k = (0, 0, 0.01)", "valence_split_off_energy_eV": 0.22, "valence_spin_splitting_meV": 16, "valence_spin_splitting_coefficient_α_eV_Å": 0.62, "conduction_spin_splitting_meV": 15, "conduction_spin_splitting_coefficient_α_eV_Å": 0.75}, "ground_state": {"method": "r²SCAN", "program": "dft", "energy_above_hull_meV_per_atom": 40, "magnetic_order": "none"}, "notes_on_the_results": {"notes": ["r²SCAN's gap with the coupling, 0.88 eV, is well under HSE06's with spin–orbit coupling, 1.55, which can make the spin splittings many times too large.", "Without the coupling, the valence edge at Γ has three levels within 225 meV. With it, the second pair of levels there lies 154 meV lower than the first, and the third 342 meV lower. That fits one threefold level which the crystal field has split, with a split-off energy of 218 meV, though the levels' orbitals weren't examined.", "Without the coupling, the conduction edge isn't a threefold level that lies clear of the other bands, so it gets no split-off energy.", "Spins at the valence edge: the band's two branches lie 16 meV apart. The edge lies 0.017 Å⁻¹ from Γ, where time reversal makes them meet, and 4.4 meV higher than the band there. Near Γ they part by 2αk, with a linear coefficient α of 0.62 eV Å roughly along [2 0 3], 0.25 along [0 1 0], and next to nothing at right angles to both. The spins mix Rashba's pattern with Dresselhaus's. Their component along any one axis makes up at most 87% of their squared length, with each direction of k weighted by its splitting squared.", "Spins at the conduction edge: the band's two branches lie 15 meV apart. The edge lies 0.011 Å⁻¹ from Γ, where time reversal makes them meet, and 4.1 meV lower than the band there. Near Γ they part by 2αk, with a linear coefficient α of 0.75 eV Å roughly along [1 0 2], 0.53 along [0 1 0], and next to nothing at right angles to both. The spins circle round the point at right angles to k, in Rashba's pattern. Their component along any one axis makes up at most 67% of their squared length, with each direction of k weighted by its splitting squared."]}, "run_times": {"this_property": ["r²SCAN+SOC single point with band energies (8 atoms, 80 k-points, with a search for the band edges): 92 s on 16 vCPUs (AMD EPYC)."]}}